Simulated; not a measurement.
{"formula": "AgCd2GaS4", "space_group": "Pmn2_1", "property": "vacancy", "of": {"defect": "Ga vacancy", "charge": 0}, "method": {"name": "r²SCAN supercell, relaxed in a fixed cell", "program": "dft", "known_error": "In 25 pure metals the vacancy's energy was 0.3 eV from the measured one on average and up to 1.1 eV off, and five vacancies other than O's in compounds with a gap were 0.2 to 1.1 eV too low; no alloy or metallic compound was checked, and of magnetic compounds only two oxides, whose O vacancies were 0.3 and 0.9 eV too high."}, "notes": ["It is in a supercell of 64 atoms that repeats every 12.6 Å.", "In the compound the chemical potential of Ga is at most its element's, and wherever it is lower, the vacancy costs less by as much.", "Only the neutral defect was calculated, though in a crystal with a gap a charged one may cost less.", "The remaining notes are on the crystal's structure and ground state.", "r²SCAN puts Cu's and Ag's filled d levels too high, so such a compound's gap is typically 0.6 to 1.1 eV too narrow, and can close."], "structure": {"cell": {"a": 8.178, "b": 6.926, "c": 6.631}, "sites": [["Ag", "2a", 0, 0.1596, 0], ["Cd", "4b", 0.2472, 0.3239, 0.496], ["Ga", "2a", 0, 0.8228, 0.4998], ["S", "2a", 0, 0.1338, 0.6146], ["S", "2a", 0, 0.8201, 0.1557], ["S", "4b", 0.2324, 0.6749, 0.6125]], "relaxed_in": "r²SCAN", "starting_structure": "a measured one from the Crystallography Open Database"}, "values": {"formation_energy_with_its_atom_put_in_its_element_eV": 5.05, "the_same_with_no_atom_moved_eV": 5.93, "element_as": "α-Ga (space group Cmce)", "change_of_net_moment_muB": 1.0}, "ground_state": {"method": "r²SCAN", "program": "dft", "energy_above_hull_meV_per_atom": 0, "magnetic_order": "none"}, "notes_on_the_results": {"notes": ["Relaxing moves the nearest atoms: 4 S by between 0.46 Å inwards and 0.02 Å outwards. That counts only the distance from the site, and the whole move is up to 0.88 Å. The distances that shorten by 0.4 Å or more, to under 3.6 Å, are 1 S–S from 3.80 to 2.11 Å and 2 Ag–Cd from 3.94 to 3.47 Å. Further out, 2 Ag move by 0.6 Å.", "The crystal's gap in r²SCAN is 1.59 eV, and the vacancy leaves 1.0 empty states in it, about 0.3 eV above the valence band. Its filled levels lie up to about 0.1 eV above the valence band.", "A learned potential (PET-OMat) gave DFT its first guess. It also pushed the atoms around this vacancy to look for other minima, and the lowest that it reached in that way led DFT to the form that counts. Such a search can miss a still lower one. Four further starting structures for DFT had a new bond between two of the vacancy's anions. Those gave no clearly lower form. Also relaxed: the same site from a starting structure with bonded anions, 0.40 eV higher (its largest move is S's 1.19 Å and its shortest new contact is S–S at 2.12 Å); the same site from a starting structure with bonded anions, 0.46 eV higher (its largest move is S's 1.54 Å and its shortest new contact is S–S at 2.10 Å); the same site from a starting structure with bonded anions, 0.57 eV higher (its largest move is S's 0.92 Å, its shortest new contact is S–S at 2.02 Å and its highest filled level lies about 0.3 eV above the valence band); the same site from its first guess, 0.66 eV higher."]}, "run_times": {"this_property": ["The learned potential PET-OMat, relaxations of a supercell with a vacancy (63 atoms, 1 defect position): 36 s on 16 vCPUs (AMD EPYC).", "r²SCAN relaxation in a fixed cell, 13 runs (4 k-points): from 31 s (63 atoms, 5 steps) to 2.2 min (63 atoms, spin-polarised, 11 steps) on 16 vCPUs (AMD EPYC), summing to 14 min.", "r²SCAN single point, 16 runs (63 atoms, spin-polarised): from 25 s (4 k-points) to 88 s (16 k-points) on 16 vCPUs (AMD EPYC), summing to 13 min.", "r²SCAN single point, 2 runs (16 atoms): 10 s (16 k-points) and 22 s (64 k-points) on 4 vCPUs (AMD EPYC).", "Together these used 7.4 vCPU-hours.", "Its runs, timed or not, include those on the perfect crystal, but not any shared ones behind its element's energy."]}}